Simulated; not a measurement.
{"formula": "Ba(OCN)I", "space_group": "Pnma", "property": "elastic stiffness", "method": {"name": "r²SCAN, from the stresses under strains of about 1% with the atoms relaxed, at 0 K", "program": "dft", "known_error": "In our tests of r²SCAN on semiconductors and insulators without moments, the bulk modulus was typically 6% from the measured one (167 crystals), and the shear modulus 4%, mostly too high (57)."}, "notes": ["The constants are the independent ones, in Voigt's notation, with x along a and y in the plane of a and b.", "The first three moduli are a polycrystal's, as Hill's means of Reuss's and Voigt's bounds, and they give the sound speeds and the Debye temperature. The hydrostatic bulk modulus is a single crystal's, in the limit of zero pressure. The minimum conductivity is Cahill's estimate of what vibrations alone would carry in the same solid fully disordered, at high temperature, and isn't the crystal's.", "An elastically stable crystal can still have unstable vibrations.", "The values leave out spin–orbit coupling.", "The remaining notes are on the crystal's structure and ground state.", "The gap in r²SCAN is typically 20 to 30% too narrow, by our tests.", "With spin–orbit coupling a gap in r²SCAN is usually too narrow, so it needn't be nearer the real one than the gap without."], "values": {"bulk_modulus_GPa": 29.8, "shear_modulus_GPa": 14.3, "young_modulus_GPa": 36.9, "poisson_ratio": 0.29, "elastically_stable": true, "elastic_constants_GPa": {"C11": 43.4, "C12": 19.4, "C13": 19.0, "C22": 47.2, "C23": 23.0, "C33": 56.9, "C44": 14.6, "C55": 13.4, "C66": 15.0}, "density_g_per_cm3": 4.26, "hydrostatic_bulk_modulus_GPa": 29.5, "bulk_modulus_bounds_GPa": [29.5, 30.0], "shear_modulus_bounds_GPa": [14.2, 14.3], "universal_anisotropy_index": 0.07, "bulk_over_shear_modulus": 2.09, "young_moduli_along_x_y_z_GPa": [33.4, 34.2, 43.1], "linear_compressibilities_along_x_y_z_per_TPa": [14.4, 11.3, 8.21], "longitudinal_sound_speed_km_per_s": 3.38, "transverse_sound_speed_km_per_s": 1.83, "mean_sound_speed_km_per_s": 2.04, "debye_temperature_K": 211, "minimum_lattice_thermal_conductivity_W_per_m_K": 0.47}, "structure": {"cell": {"a": 8.58, "b": 4.652, "c": 11.952}, "sites": [["Ba", "4c", 0.2375, 0.25, 0.1517], ["C", "4c", 0.1174, 0.25, 0.4489], ["O", "4c", 0.069, 0.25, 0.3538], ["N", "4c", 0.1627, 0.25, 0.5427], ["I", "4c", 0.0904, 0.25, 0.8567]], "relaxed_in": "r²SCAN", "starting_structure": "a calculated one from the Open Quantum Materials Database"}, "ground_state": {"method": "r²SCAN", "program": "dft", "energy_above_hull_meV_per_atom": 45, "magnetic_order": "none"}, "run_times": {"this_property": ["r²SCAN relaxation in a fixed cell for the elastic constants, 7 runs (20 atoms, 40 k-points): from 12 s (3 steps) to 24 s (5 steps) on 16 vCPUs (AMD EPYC), summing to 2.2 min."]}}